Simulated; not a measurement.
{"material": "amorphous Nd₁O₀.₉₁N₀.₃₉ on 4H-SiC", "family": "amorphous insulators on GaN and silicon carbide", "design": {"channel": "4H-SiC", "host": "Nd", "guest": null, "share": 0.4, "nitrogen": 0.3}, "what": "one periodic stack of amorphous Nd₁O₀.₉₁N₀.₃₉ and 4H-SiC(0001), with two interfaces", "formula": "Nd38C120H24N18O42Si120", "method": "Quenched from the melt with the learned potential PET-MAD, and partly relaxed in r²SCAN (our DFT code) with the channel's inner planes held. The barriers use this stack's line-up, HSE06 edges for the channel, and dielectric-dependent PBE0 edges for the vibrating glass. The channel is two mirrored halves, whose backs are capped with hydrogen and face each other across a gap.", "check_against_measurements": {"summary": "Barriers for holes were compared with 18 photoemission values from three groups, mostly of simple oxides on GaN. A change of insulator within one group's values was 0.63 eV off, against 1.03 eV for predicting no change, but among the metal oxides alone it was hardly better than predicting no change. Barriers for electrons failed the same check (1.6 eV off, no better than no change), and oxynitrides, the interface's own dipole and the other properties are unchecked.", "properties": {"barrier for holes": {"bar": "missed, with an error in a change of 0.63 eV, where 0.5 was allowed and predicting no change gives 1.03", "least_change_taken_as_resolved": "0.65 eV"}}, "failed": {"barrier for electrons": "an error in a change of 1.63 eV, against a bar of 0.50 and 1.60 for predicting no change"}}, "known_limit": "Against 12 measured cases on GaN and SiC, ten of this method's conduction edges were within about 0.8 eV, as often high as low. MgO's was about 3 eV too low, and that of an oxide of Al and Ti 1.5 eV too high. So a change in the barrier for electrons between insulators was no better than predicting none. Where our DFT code holds a lanthanide's 4f shell in the core, it uses pslibrary's PAW files with an added f projector. That projector was set by agreement with VASP, so a repeat in VASP isn't wholly independent.", "caveats": ["The learned potential treated Nd as La. DFT has Nd with its 4f shell in the core, so the edges leave out any 4f levels.", "By our own rule, a cell is partly crystallised if its cations' strongest Bragg peak is over half a perfect crystal's. Glassy ones have 0.15 to 0.4 of it, and some lie between.", "The hybrid's gaps of these glasses can miss those of real films by about 2 eV either way. Silica's is 9.9 eV against a measured 8.9 (Afanas'ev and Stesmans, 2000), and MgO's barriers on GaN are 2.3 eV for holes and 0.1 for electrons, against a measured 1.2 and 2.8 (Supardan and colleagues, 2019)."], "quench_ps": 13.8, "partly_crystallised": false, "strongest_bragg_peak_of_the_cations": 0.346, "barriers_ev": {"electrons": -0.523, "holes": 0.202}, "r2scan_gap_at_one_k_point_ev": 1.442, "largest_force_left_ev_angstrom": 0.165, "structure_from_learned_potential": {"lattice_angstrom": [[9.228, 5.328, 0.0], [-9.228, 5.328, 0.0], [0.0, 0.0, 48.916]], "sites_fractional": [["Si", 0.0021, 0.5052, 0.56], ["Si", 0.1708, 0.8384, 0.5606], ["Si", 0.9999, 0.9995, 0.5603], ["Si", 0.1649, 0.334, 0.5622], ["Si", 0.3297, 0.6679, 0.561], ["Si", 0.3446, 0.1739, 0.5621], ["Si", 0.498, 0.5016, 0.5612], ["Si", 0.6631, 0.8312, 0.5597], ["Si", 0.4993, 0.9976, 0.5495], ["Si", 0.6728, 0.3346, 0.5625], ["Si", 0.8328, 0.6683, 0.5625], ["Si", 0.8286, 0.1573, 0.5612], ["C", 0.1679, 0.6707, 0.547], ["C", 0.3345, 0.0035, 0.5465], ["C", 0.1701, 0.1684, 0.5491], ["C", 0.3305, 0.5005, 0.5482], ["C", 0.4976, 0.8292, 0.5462], ["C", 0.5063, 0.3385, 0.5481], ["C", 0.6664, 0.6665, 0.548], ["C", 0.8323, 0.9968, 0.5471], ["C", 0.6676, 0.1658, 0.5472], ["C", 0.8342, 0.5028, 0.5481], ["C", 0.0006, 0.8331, 0.5482], ["C", 0.996, 0.3306, 0.5488], ["Si", 0.1665, 0.667, 0.5088], ["Si", 0.3323, 0.0008, 0.5077], ["Si", 0.1677, 0.1677, 0.5097], ["Si", 0.3323, 0.4994, 0.5094], ["Si", 0.4993, 0.8313, 0.5075], ["Si", 0.5013, 0.3348, 0.5095], ["Si", 0.6671, 0.6662, 0.5092], ["Si", 0.8336, 0.9996, 0.5087], ["Si", 0.668, 0.1681, 0.508], ["Si", 0.8329, 0.501, 0.5094], ["Si", 0.9994, 0.8325, 0.5093], ["Si", 0.9995, 0.3326, 0.5095], ["C", 0.1667, 0.5, 0.496], ["C", 0.3333, 0.8333, 0.496], ["C", 0.1667, 1.0, 0.496], ["C", 0.3333, 0.3333, 0.496], ["C", 0.5, 0.6667, 0.496], ["C", 0.5, 0.1667, 0.496], ["C", 0.6667, 0.5, 0.496], ["C", 0.8333, 0.8333, 0.496], ["C", 0.6667, 1.0, 0.496], ["C", 0.8333, 0.3333, 0.496], ["C", 0.0, 0.6667, 0.496], ["C", 0.0, 0.1667, 0.496], ["Si", 0.1667, 0.5, 0.4573], ["Si", 0.3333, 0.8333, 0.4573], ["Si", 0.1667, 1.0, 0.4573], ["Si", 0.3333, 0.3333, 0.4573], ["Si", 0.5, 0.6667, 0.4573], ["Si", 0.5, 0.1667, 0.4573], ["Si", 0.6667, 0.5, 0.4573], ["Si", 0.8333, 0.8333, 0.4573], ["Si", 0.6667, 1.0, 0.4573], ["Si", 0.8333, 0.3333, 0.4573], ["Si", 0.0, 0.6667, 0.4573], ["Si", 0.0, 0.1667, 0.4573], ["C", 0.1667, 0.6667, 0.4444], ["C", 0.3333, 0.0, 0.4444], ["C", 0.1667, 0.1667, 0.4444], ["C", 0.3333, 0.5, 0.4444], ["C", 0.5, 0.8333, 0.4444], ["C", 0.5, 0.3333, 0.4444], ["C", 0.6667, 0.6667, 0.4444], ["C", 0.8333, 0.0, 0.4444], ["C", 0.6667, 0.1667, 0.4444], ["C", 0.8333, 0.5, 0.4444], ["C", 0.0, 0.8333, 0.4444], ["C", 0.0, 0.3333, 0.4444], ["Si", 0.1667, 0.6667, 0.4058], ["Si", 0.3333, 0.0, 0.4058], ["Si", 0.1667, 0.1667, 0.4058], ["Si", 0.3333, 0.5, 0.4058], ["Si", 0.5, 0.8333, 0.4058], ["Si", 0.5, 0.3333, 0.4058], ["Si", 0.6667, 0.6667, 0.4058], ["Si", 0.8333, 0.0, 0.4058], ["Si", 0.6667, 0.1667, 0.4058], ["Si", 0.8333, 0.5, 0.4058], ["Si", 0.0, 0.8333, 0.4058], ["Si", 0.0, 0.3333, 0.4058], ["C", 1.0, 0.5, 0.3931], ["C", 0.1667, 0.8333, 0.3931], ["C", 0.0, 0.0, 0.3931], ["C", 0.1667, 0.3333, 0.3931], ["C", 0.3333, 0.6667, 0.3931], ["C", 0.3333, 0.1667, 0.3931], ["C", 0.5, 0.5, 0.3931], ["C", 0.6667, 0.8333, 0.3931], ["C", 0.5, 1.0, 0.3931], ["C", 0.6667, 0.3333, 0.3931], ["C", 0.8333, 0.6667, 0.3931], ["C", 0.8333, 0.1667, 0.3931], ["Si", 1.0, 0.5, 0.3543], ["Si", 0.1667, 0.8333, 0.3543], ["Si", 0.0, 0.0, 0.3543], ["Si", 0.1667, 0.3333, 0.3543], ["Si", 0.3333, 0.6667, 0.3543], ["Si", 0.3333, 0.1667, 0.3543], ["Si", 0.5, 0.5, 0.3543], ["Si", 0.6667, 0.8333, 0.3543], ["Si", 0.5, 1.0, 0.3543], ["Si", 0.6667, 0.3333, 0.3543], ["Si", 0.8333, 0.6667, 0.3543], ["Si", 0.8333, 0.1667, 0.3543], ["C", 0.1667, 0.6667, 0.3414], ["C", 0.3333, 0.0, 0.3414], ["C", 0.1667, 0.1667, 0.3414], ["C", 0.3333, 0.5, 0.3414], ["C", 0.5, 0.8333, 0.3414], ["C", 0.5, 0.3333, 0.3414], ["C", 0.6667, 0.6667, 0.3414], ["C", 0.8333, 0.0, 0.3414], ["C", 0.6667, 0.1667, 0.3414], ["C", 0.8333, 0.5, 0.3414], ["C", 0.0, 0.8333, 0.3414], ["C", 0.0, 0.3333, 0.3414], ["H", 0.1667, 0.6667, 0.3196], ["H", 0.3333, 0.0, 0.3196], ["H", 0.1667, 0.1667, 0.3196], ["H", 0.3333, 0.5, 0.3196], ["H", 0.5, 0.8333, 0.3196], ["H", 0.5, 0.3333, 0.3196], ["H", 0.6667, 0.6667, 0.3196], ["H", 0.8333, 0.0, 0.3196], ["H", 0.6667, 0.1667, 0.3196], ["H", 0.8333, 0.5, 0.3196], ["H", 0.0, 0.8333, 0.3196], ["H", 0.0, 0.3333, 0.3196], ["Si", 0.0009, 0.5073, 0.9969], ["Si", 0.1748, 0.8345, 0.9996], ["Si", 0.0054, 0.0033, 0.9956], ["Si", 0.165, 0.3404, 0.9992], ["Si", 0.3428, 0.6728, 0.9966], ["Si", 0.3348, 0.1658, 0.0017], ["Si", 0.4903, 0.4899, 0.9998], ["Si", 0.6716, 0.8381, 0.9991], ["Si", 0.5041, 0.0006, 0.0059], ["Si", 0.6594, 0.3269, 0.0011], ["Si", 0.8236, 0.6596, 0.9988], ["Si", 0.8354, 0.1714, 0.999], ["C", 0.1716, 0.668, 0.0117], ["C", 0.3344, 0.0002, 0.0145], ["C", 0.1674, 0.1699, 0.0117], ["C", 0.3324, 0.5026, 0.0125], ["C", 0.5047, 0.8334, 0.0134], ["C", 0.4984, 0.3315, 0.0143], ["C", 0.661, 0.6643, 0.0118], ["C", 0.8387, 0.0039, 0.0114], ["C", 0.6707, 0.1685, 0.0144], ["C", 0.8297, 0.4975, 0.012], ["C", 0.9998, 0.8312, 0.0101], ["C", 0.999, 0.3385, 0.012], ["Si", 0.1675, 0.6662, 0.0505], ["Si", 0.3332, 0.9996, 0.0525], ["Si", 0.1659, 0.1671, 0.0507], ["Si", 0.3328, 0.5008, 0.051], ["Si", 0.5005, 0.8326, 0.0518], ["Si", 0.4997, 0.3335, 0.0521], ["Si", 0.6655, 0.6663, 0.0509], ["Si", 0.8351, 0.0009, 0.0505], ["Si", 0.6679, 0.1671, 0.0524], ["Si", 0.8333, 0.4999, 0.0509], ["Si", 0.9997, 0.8329, 0.0501], ["Si", 0.9999, 0.3347, 0.0508], ["C", 0.1667, 0.5, 0.0642], ["C", 0.3333, 0.8333, 0.0642], ["C", 0.1667, 1.0, 0.0642], ["C", 0.3333, 0.3333, 0.0642], ["C", 0.5, 0.6667, 0.0642], ["C", 0.5, 0.1667, 0.0642], ["C", 0.6667, 0.5, 0.0642], ["C", 0.8333, 0.8333, 0.0642], ["C", 0.6667, 1.0, 0.0642], ["C", 0.8333, 0.3333, 0.0642], ["C", 0.0, 0.6667, 0.0642], ["C", 0.0, 0.1667, 0.0642], ["Si", 0.1667, 0.5, 0.1029], ["Si", 0.3333, 0.8333, 0.1029], ["Si", 0.1667, 1.0, 0.1029], ["Si", 0.3333, 0.3333, 0.1029], ["Si", 0.5, 0.6667, 0.1029], ["Si", 0.5, 0.1667, 0.1029], ["Si", 0.6667, 0.5, 0.1029], ["Si", 0.8333, 0.8333, 0.1029], ["Si", 0.6667, 1.0, 0.1029], ["Si", 0.8333, 0.3333, 0.1029], ["Si", 0.0, 0.6667, 0.1029], ["Si", 0.0, 0.1667, 0.1029], ["C", 0.1667, 0.6667, 0.1158], ["C", 0.3333, 0.0, 0.1158], ["C", 0.1667, 0.1667, 0.1158], ["C", 0.3333, 0.5, 0.1158], ["C", 0.5, 0.8333, 0.1158], ["C", 0.5, 0.3333, 0.1158], ["C", 0.6667, 0.6667, 0.1158], ["C", 0.8333, 0.0, 0.1158], ["C", 0.6667, 0.1667, 0.1158], ["C", 0.8333, 0.5, 0.1158], ["C", 0.0, 0.8333, 0.1158], ["C", 0.0, 0.3333, 0.1158], ["Si", 0.1667, 0.6667, 0.1544], ["Si", 0.3333, 0.0, 0.1544], ["Si", 0.1667, 0.1667, 0.1544], ["Si", 0.3333, 0.5, 0.1544], ["Si", 0.5, 0.8333, 0.1544], ["Si", 0.5, 0.3333, 0.1544], ["Si", 0.6667, 0.6667, 0.1544], ["Si", 0.8333, 0.0, 0.1544], ["Si", 0.6667, 0.1667, 0.1544], ["Si", 0.8333, 0.5, 0.1544], ["Si", 0.0, 0.8333, 0.1544], ["Si", 0.0, 0.3333, 0.1544], ["C", 1.0, 0.5, 0.1672], ["C", 0.1667, 0.8333, 0.1672], ["C", 0.0, 0.0, 0.1672], ["C", 0.1667, 0.3333, 0.1672], ["C", 0.3333, 0.6667, 0.1672], ["C", 0.3333, 0.1667, 0.1672], ["C", 0.5, 0.5, 0.1672], ["C", 0.6667, 0.8333, 0.1672], ["C", 0.5, 1.0, 0.1672], ["C", 0.6667, 0.3333, 0.1672], ["C", 0.8333, 0.6667, 0.1672], ["C", 0.8333, 0.1667, 0.1672], ["Si", 1.0, 0.5, 0.2059], ["Si", 0.1667, 0.8333, 0.2059], ["Si", 0.0, 0.0, 0.2059], ["Si", 0.1667, 0.3333, 0.2059], ["Si", 0.3333, 0.6667, 0.2059], ["Si", 0.3333, 0.1667, 0.2059], ["Si", 0.5, 0.5, 0.2059], ["Si", 0.6667, 0.8333, 0.2059], ["Si", 0.5, 1.0, 0.2059], ["Si", 0.6667, 0.3333, 0.2059], ["Si", 0.8333, 0.6667, 0.2059], ["Si", 0.8333, 0.1667, 0.2059], ["C", 0.1667, 0.6667, 0.2188], ["C", 0.3333, 0.0, 0.2188], ["C", 0.1667, 0.1667, 0.2188], ["C", 0.3333, 0.5, 0.2188], ["C", 0.5, 0.8333, 0.2188], ["C", 0.5, 0.3333, 0.2188], ["C", 0.6667, 0.6667, 0.2188], ["C", 0.8333, 0.0, 0.2188], ["C", 0.6667, 0.1667, 0.2188], ["C", 0.8333, 0.5, 0.2188], ["C", 0.0, 0.8333, 0.2188], ["C", 0.0, 0.3333, 0.2188], ["H", 0.1667, 0.6667, 0.2407], ["H", 0.3333, 0.0, 0.2407], ["H", 0.1667, 0.1667, 0.2407], ["H", 0.3333, 0.5, 0.2407], ["H", 0.5, 0.8333, 0.2407], ["H", 0.5, 0.3333, 0.2407], ["H", 0.6667, 0.6667, 0.2407], ["H", 0.8333, 0.0, 0.2407], ["H", 0.6667, 0.1667, 0.2407], ["H", 0.8333, 0.5, 0.2407], ["H", 0.0, 0.8333, 0.2407], ["H", 0.0, 0.3333, 0.2407], ["Nd", 0.2852, 0.2135, 0.814], ["Nd", 0.7987, 0.8768, 0.6246], ["O", 0.6526, 0.7493, 0.8244], ["N", 0.541, 0.1693, 0.7191], ["O", 0.4913, 0.506, 0.5946], ["Nd", 0.5831, 0.7733, 0.714], ["N", 0.9674, 0.7851, 0.8507], ["O", 0.1355, 0.4465, 0.8567], ["O", 0.4914, 0.3254, 0.8428], ["Nd", 0.1917, 0.5534, 0.9354], ["Nd", 0.4427, 0.0278, 0.9466], ["Nd", 0.0768, 0.6336, 0.8586], ["O", 0.1609, 0.353, 0.9657], ["N", 0.3549, 0.7586, 0.8458], ["O", 0.1816, 0.7261, 0.9025], ["Nd", 0.0632, 0.7027, 0.6271], ["O", 0.3297, 0.1076, 0.9077], ["Nd", 0.0244, 0.9598, 0.7429], ["O", 0.8504, 0.1948, 0.6634], ["O", 0.6793, 0.1072, 0.843], ["N", 0.0658, 0.1138, 0.8405], ["O", 0.3317, 0.6812, 0.594], ["O", 0.7979, 0.6435, 0.9653], ["Nd", 0.0019, 0.7822, 0.9405], ["N", 0.6305, 0.1053, 0.9127], ["Nd", 0.0884, 0.9966, 0.8803], ["O", 0.6265, 0.4281, 0.7773], ["N", 0.5465, 0.5606, 0.7309], ["O", 0.5049, 0.161, 0.6535], ["O", 0.9901, 0.9951, 0.5938], ["O", 0.6295, 0.2906, 0.9684], ["Nd", 0.5488, 0.9136, 0.8165], ["N", 0.0184, 0.0097, 0.9604], ["Nd", 0.8686, 0.5523, 0.756], ["N", 0.085, 0.9023, 0.6559], ["Nd", 0.5682, 0.2507, 0.882], ["O", 0.1667, 0.5843, 0.6526], ["O", 0.6918, 0.6804, 0.6521], ["O", 0.6429, 0.8279, 0.5926], ["Nd", 0.1277, 0.5835, 0.7025], ["Nd", 0.9334, 0.2301, 0.8619], ["Nd", 0.4498, 0.3085, 0.7395], ["O", 0.8241, 0.1801, 0.9658], ["O", 0.8383, 0.4808, 0.6483], ["Nd", 0.7326, 0.6584, 0.8741], ["N", 0.8625, 0.8314, 0.9064], ["Nd", 0.7923, 0.3639, 0.9369], ["O", 0.6789, 0.8468, 0.9656], ["Nd", 0.3287, 0.8621, 0.7544], ["O", 0.1938, 0.8636, 0.5933], ["O", 0.6717, 0.4642, 0.907], ["N", 0.5198, 0.0813, 0.786], ["N", 0.6899, 0.3168, 0.5966], ["Nd", 0.1849, 0.1197, 0.6242], ["Nd", 0.1031, 0.4039, 0.7687], ["Nd", 0.2289, 0.2208, 0.9391], ["O", 0.1079, 0.8274, 0.7204], ["Nd", 0.6376, 0.4618, 0.6246], ["O", 0.3433, 0.152, 0.9687], ["N", 0.372, 0.6888, 0.962], ["Nd", 0.831, 0.0227, 0.9322], ["Nd", 0.5778, 0.6209, 0.779], ["O", 0.1502, 0.0363, 0.7834], ["N", 0.9985, 0.5236, 0.9621], ["O", 0.8064, 0.1298, 0.5944], ["O", 0.829, 0.6736, 0.5965], ["Nd", 0.9218, 0.3285, 0.6226], ["O", 0.5457, 0.8383, 0.7601], ["Nd", 0.5123, 0.0807, 0.6113], ["Nd", 0.5876, 0.6385, 0.9382], ["N", 0.0683, 0.3578, 0.7217], ["O", 0.8539, 0.7547, 0.7716], ["Nd", 0.6879, 0.1292, 0.7531], ["N", 0.4891, 0.6558, 0.8918], ["Nd", 0.319, 0.5263, 0.6272], ["O", 0.8743, 0.5214, 0.7086], ["O", 0.0333, 0.1751, 0.9031], ["Nd", 0.373, 0.5457, 0.8486], ["Nd", 0.685, 0.3064, 0.814], ["O", 0.1384, 0.6262, 0.7569], ["O", 0.0149, 0.5225, 0.5929], ["Nd", 0.7236, 0.2941, 0.6841], ["Nd", 0.4429, 0.8456, 0.889], ["O", 0.3616, 0.8047, 0.7102], ["N", 0.374, 0.1741, 0.5962], ["O", 0.2303, 0.1414, 0.7143], ["O", 0.4663, 0.4556, 0.967], ["N", 0.8602, 0.3422, 0.7784], ["N", 0.8475, 0.9175, 0.707], ["Nd", 0.882, 0.736, 0.6857], ["Nd", 0.3072, 0.0042, 0.6897], ["O", 0.1587, 0.3362, 0.596], ["O", 0.8401, 0.4113, 0.8584], ["O", 0.2065, 0.306, 0.6524], ["O", 0.2063, 0.8521, 0.9665], ["Nd", 0.042, 0.1861, 0.6898], ["Nd", 0.9219, 0.8894, 0.8145], ["O", 0.3277, 0.4368, 0.7957]]}, "structure_after_r2scan": {"lattice_angstrom": [[9.228, 5.328, 0.0], [-9.228, 5.328, 0.0], [0.0, 0.0, 48.916]], "sites_fractional": [["Si", 0.9982, 0.5009, 0.5609], ["Si", 0.1657, 0.8346, 0.5607], ["Si", 0.0001, 1.0, 0.5606], ["Si", 0.1636, 0.3321, 0.5612], ["Si", 0.3257, 0.6627, 0.5629], ["Si", 0.3447, 0.1702, 0.5625], ["Si", 0.5015, 0.5, 0.562], ["Si", 0.6604, 0.8308, 0.5599], ["Si", 0.4957, 0.9963, 0.5506], ["Si", 0.6725, 0.3375, 0.5609], ["Si", 0.8325, 0.6696, 0.5616], ["Si", 0.8282, 0.1587, 0.5614], ["C", 0.1654, 0.667, 0.548], ["C", 0.3308, 0.9996, 0.5464], ["C", 0.1699, 0.1672, 0.5491], ["C", 0.3325, 0.4997, 0.549], ["C", 0.4935, 0.8278, 0.5472], ["C", 0.5041, 0.3364, 0.5479], ["C", 0.6651, 0.6668, 0.5479], ["C", 0.8312, 0.9969, 0.5476], ["C", 0.6651, 0.1642, 0.5473], ["C", 0.835, 0.5043, 0.5476], ["C", 0.9992, 0.8338, 0.5478], ["C", 0.9949, 0.3299, 0.5484], ["Si", 0.1661, 0.6662, 0.5094], ["Si", 0.3317, 1.0, 0.5078], ["Si", 0.168, 0.1673, 0.5097], ["Si", 0.3328, 0.4997, 0.5098], ["Si", 0.4982, 0.8308, 0.5079], ["Si", 0.5006, 0.3346, 0.5095], ["Si", 0.6669, 0.6662, 0.5093], ["Si", 0.8337, 0.9995, 0.509], ["Si", 0.6671, 0.1672, 0.5079], ["Si", 0.8335, 0.5017, 0.5092], ["Si", 0.9992, 0.8326, 0.5092], ["Si", 0.9991, 0.3323, 0.5095], ["C", 0.1667, 0.5, 0.496], ["C", 0.3333, 0.8333, 0.496], ["C", 0.1667, 1.0, 0.496], ["C", 0.3333, 0.3333, 0.496], ["C", 0.5, 0.6667, 0.496], ["C", 0.5, 0.1667, 0.496], ["C", 0.6667, 0.5, 0.496], ["C", 0.8333, 0.8333, 0.496], ["C", 0.6667, 1.0, 0.496], ["C", 0.8333, 0.3333, 0.496], ["C", 0.0, 0.6667, 0.496], ["C", 0.0, 0.1667, 0.496], ["Si", 0.1667, 0.5, 0.4573], ["Si", 0.3333, 0.8333, 0.4573], ["Si", 0.1667, 1.0, 0.4573], ["Si", 0.3333, 0.3333, 0.4573], ["Si", 0.5, 0.6667, 0.4573], ["Si", 0.5, 0.1667, 0.4573], ["Si", 0.6667, 0.5, 0.4573], ["Si", 0.8333, 0.8333, 0.4573], ["Si", 0.6667, 1.0, 0.4573], ["Si", 0.8333, 0.3333, 0.4573], ["Si", 0.0, 0.6667, 0.4573], ["Si", 0.0, 0.1667, 0.4573], ["C", 0.1667, 0.6667, 0.4444], ["C", 0.3333, 0.0, 0.4444], ["C", 0.1667, 0.1667, 0.4444], ["C", 0.3333, 0.5, 0.4444], ["C", 0.5, 0.8333, 0.4444], ["C", 0.5, 0.3333, 0.4444], ["C", 0.6667, 0.6667, 0.4444], ["C", 0.8333, 0.0, 0.4444], ["C", 0.6667, 0.1667, 0.4444], ["C", 0.8333, 0.5, 0.4444], ["C", 0.0, 0.8333, 0.4444], ["C", 0.0, 0.3333, 0.4444], ["Si", 0.1667, 0.6667, 0.4058], ["Si", 0.3333, 0.0, 0.4058], ["Si", 0.1667, 0.1667, 0.4058], ["Si", 0.3333, 0.5, 0.4058], ["Si", 0.5, 0.8333, 0.4058], ["Si", 0.5, 0.3333, 0.4058], ["Si", 0.6667, 0.6667, 0.4058], ["Si", 0.8333, 0.0, 0.4058], ["Si", 0.6667, 0.1667, 0.4058], ["Si", 0.8333, 0.5, 0.4058], ["Si", 0.0, 0.8333, 0.4058], ["Si", 0.0, 0.3333, 0.4058], ["C", 1.0, 0.5, 0.3931], ["C", 0.1667, 0.8333, 0.3931], ["C", 0.0, 0.0, 0.3931], ["C", 0.1667, 0.3333, 0.3931], ["C", 0.3333, 0.6667, 0.3931], ["C", 0.3333, 0.1667, 0.3931], ["C", 0.5, 0.5, 0.3931], ["C", 0.6667, 0.8333, 0.3931], ["C", 0.5, 1.0, 0.3931], ["C", 0.6667, 0.3333, 0.3931], ["C", 0.8333, 0.6667, 0.3931], ["C", 0.8333, 0.1667, 0.3931], ["Si", 1.0, 0.5, 0.3543], ["Si", 0.1667, 0.8333, 0.3543], ["Si", 0.0, 0.0, 0.3543], ["Si", 0.1667, 0.3333, 0.3543], ["Si", 0.3333, 0.6667, 0.3543], ["Si", 0.3333, 0.1667, 0.3543], ["Si", 0.5, 0.5, 0.3543], ["Si", 0.6667, 0.8333, 0.3543], ["Si", 0.5, 1.0, 0.3543], ["Si", 0.6667, 0.3333, 0.3543], ["Si", 0.8333, 0.6667, 0.3543], ["Si", 0.8333, 0.1667, 0.3543], ["C", 0.1667, 0.6667, 0.3414], ["C", 0.3333, 0.0, 0.3414], ["C", 0.1667, 0.1667, 0.3414], ["C", 0.3333, 0.5, 0.3414], ["C", 0.5, 0.8333, 0.3414], ["C", 0.5, 0.3333, 0.3414], ["C", 0.6667, 0.6667, 0.3414], ["C", 0.8333, 0.0, 0.3414], ["C", 0.6667, 0.1667, 0.3414], ["C", 0.8333, 0.5, 0.3414], ["C", 0.0, 0.8333, 0.3414], ["C", 0.0, 0.3333, 0.3414], ["H", 0.1667, 0.6667, 0.3196], ["H", 0.3333, 0.0, 0.3196], ["H", 0.1667, 0.1667, 0.3196], ["H", 0.3333, 0.5, 0.3196], ["H", 0.5, 0.8333, 0.3196], ["H", 0.5, 0.3333, 0.3196], ["H", 0.6667, 0.6667, 0.3196], ["H", 0.8333, 0.0, 0.3196], ["H", 0.6667, 0.1667, 0.3196], ["H", 0.8333, 0.5, 0.3196], ["H", 0.0, 0.8333, 0.3196], ["H", 0.0, 0.3333, 0.3196], ["Si", 0.9986, 0.5063, 0.9966], ["Si", 0.1725, 0.833, 0.9991], ["Si", 0.0023, 0.0024, 0.9963], ["Si", 0.1651, 0.3418, 0.999], ["Si", 0.3403, 0.67, 0.9968], ["Si", 0.3337, 0.1694, 0.0013], ["Si", 0.4912, 0.4916, 0.9998], ["Si", 0.6721, 0.8397, 0.9997], ["Si", 0.5024, 0.0006, 0.0092], ["Si", 0.6564, 0.3266, 0.0007], ["Si", 0.821, 0.6601, 0.9989], ["Si", 0.8363, 0.1707, 0.9989], ["C", 0.17, 0.6673, 0.0115], ["C", 0.3339, 0.001, 0.0137], ["C", 0.1658, 0.1702, 0.0116], ["C", 0.3323, 0.5024, 0.0126], ["C", 0.5026, 0.8341, 0.0129], ["C", 0.4976, 0.3323, 0.0143], ["C", 0.6602, 0.666, 0.0123], ["C", 0.8377, 0.0042, 0.012], ["C", 0.6692, 0.1675, 0.0138], ["C", 0.8277, 0.497, 0.0116], ["C", 0.9992, 0.831, 0.0102], ["C", 0.9983, 0.3383, 0.0118], ["Si", 0.1666, 0.6653, 0.0504], ["Si", 0.3327, 0.9998, 0.0527], ["Si", 0.1659, 0.1678, 0.0506], ["Si", 0.3325, 0.5004, 0.0509], ["Si", 0.5, 0.832, 0.0522], ["Si", 0.4996, 0.3341, 0.052], ["Si", 0.6656, 0.6664, 0.051], ["Si", 0.8354, 0.0011, 0.0507], ["Si", 0.6683, 0.1675, 0.0526], ["Si", 0.8326, 0.4997, 0.0506], ["Si", 0.9992, 0.8322, 0.0501], ["Si", 0.0001, 0.3346, 0.0506], ["C", 0.1667, 0.5, 0.0642], ["C", 0.3333, 0.8333, 0.0642], ["C", 0.1667, 1.0, 0.0642], ["C", 0.3333, 0.3333, 0.0642], ["C", 0.5, 0.6667, 0.0642], ["C", 0.5, 0.1667, 0.0642], ["C", 0.6667, 0.5, 0.0642], ["C", 0.8333, 0.8333, 0.0642], ["C", 0.6667, 1.0, 0.0642], ["C", 0.8333, 0.3333, 0.0642], ["C", 0.0, 0.6667, 0.0642], ["C", 0.0, 0.1667, 0.0642], ["Si", 0.1667, 0.5, 0.1029], ["Si", 0.3333, 0.8333, 0.1029], ["Si", 0.1667, 1.0, 0.1029], ["Si", 0.3333, 0.3333, 0.1029], ["Si", 0.5, 0.6667, 0.1029], ["Si", 0.5, 0.1667, 0.1029], ["Si", 0.6667, 0.5, 0.1029], ["Si", 0.8333, 0.8333, 0.1029], ["Si", 0.6667, 1.0, 0.1029], ["Si", 0.8333, 0.3333, 0.1029], ["Si", 0.0, 0.6667, 0.1029], ["Si", 0.0, 0.1667, 0.1029], ["C", 0.1667, 0.6667, 0.1158], ["C", 0.3333, 0.0, 0.1158], ["C", 0.1667, 0.1667, 0.1158], ["C", 0.3333, 0.5, 0.1158], ["C", 0.5, 0.8333, 0.1158], ["C", 0.5, 0.3333, 0.1158], ["C", 0.6667, 0.6667, 0.1158], ["C", 0.8333, 0.0, 0.1158], ["C", 0.6667, 0.1667, 0.1158], ["C", 0.8333, 0.5, 0.1158], ["C", 0.0, 0.8333, 0.1158], ["C", 0.0, 0.3333, 0.1158], ["Si", 0.1667, 0.6667, 0.1544], ["Si", 0.3333, 0.0, 0.1544], ["Si", 0.1667, 0.1667, 0.1544], ["Si", 0.3333, 0.5, 0.1544], ["Si", 0.5, 0.8333, 0.1544], ["Si", 0.5, 0.3333, 0.1544], ["Si", 0.6667, 0.6667, 0.1544], ["Si", 0.8333, 0.0, 0.1544], ["Si", 0.6667, 0.1667, 0.1544], ["Si", 0.8333, 0.5, 0.1544], ["Si", 0.0, 0.8333, 0.1544], ["Si", 0.0, 0.3333, 0.1544], ["C", 1.0, 0.5, 0.1672], ["C", 0.1667, 0.8333, 0.1672], ["C", 0.0, 0.0, 0.1672], ["C", 0.1667, 0.3333, 0.1672], ["C", 0.3333, 0.6667, 0.1672], ["C", 0.3333, 0.1667, 0.1672], ["C", 0.5, 0.5, 0.1672], ["C", 0.6667, 0.8333, 0.1672], ["C", 0.5, 1.0, 0.1672], ["C", 0.6667, 0.3333, 0.1672], ["C", 0.8333, 0.6667, 0.1672], ["C", 0.8333, 0.1667, 0.1672], ["Si", 1.0, 0.5, 0.2059], ["Si", 0.1667, 0.8333, 0.2059], ["Si", 0.0, 0.0, 0.2059], ["Si", 0.1667, 0.3333, 0.2059], ["Si", 0.3333, 0.6667, 0.2059], ["Si", 0.3333, 0.1667, 0.2059], ["Si", 0.5, 0.5, 0.2059], ["Si", 0.6667, 0.8333, 0.2059], ["Si", 0.5, 1.0, 0.2059], ["Si", 0.6667, 0.3333, 0.2059], ["Si", 0.8333, 0.6667, 0.2059], ["Si", 0.8333, 0.1667, 0.2059], ["C", 0.1667, 0.6667, 0.2188], ["C", 0.3333, 0.0, 0.2188], ["C", 0.1667, 0.1667, 0.2188], ["C", 0.3333, 0.5, 0.2188], ["C", 0.5, 0.8333, 0.2188], ["C", 0.5, 0.3333, 0.2188], ["C", 0.6667, 0.6667, 0.2188], ["C", 0.8333, 0.0, 0.2188], ["C", 0.6667, 0.1667, 0.2188], ["C", 0.8333, 0.5, 0.2188], ["C", 0.0, 0.8333, 0.2188], ["C", 0.0, 0.3333, 0.2188], ["H", 0.1667, 0.6667, 0.2407], ["H", 0.3333, 0.0, 0.2407], ["H", 0.1667, 0.1667, 0.2407], ["H", 0.3333, 0.5, 0.2407], ["H", 0.5, 0.8333, 0.2407], ["H", 0.5, 0.3333, 0.2407], ["H", 0.6667, 0.6667, 0.2407], ["H", 0.8333, 0.0, 0.2407], ["H", 0.6667, 0.1667, 0.2407], ["H", 0.8333, 0.5, 0.2407], ["H", 0.0, 0.8333, 0.2407], ["H", 0.0, 0.3333, 0.2407], ["Nd", 0.2847, 0.2153, 0.8148], ["Nd", 0.7964, 0.8517, 0.6209], ["O", 0.6844, 0.7628, 0.8199], ["N", 0.578, 0.1716, 0.7173], ["O", 0.508, 0.5021, 0.5956], ["Nd", 0.6167, 0.746, 0.7137], ["N", 0.9752, 0.7774, 0.8517], ["O", 0.1406, 0.4423, 0.8678], ["O", 0.4894, 0.2564, 0.8391], ["Nd", 0.1871, 0.5594, 0.9357], ["Nd", 0.4184, 0.0326, 0.9433], ["Nd", 0.0868, 0.6284, 0.8592], ["O", 0.1635, 0.3587, 0.9655], ["N", 0.3453, 0.7383, 0.8432], ["O", 0.2062, 0.7317, 0.9005], ["Nd", 0.1189, 0.6843, 0.6269], ["O", 0.2817, 0.0675, 0.9126], ["Nd", 0.0521, 0.9388, 0.7432], ["O", 0.8615, 0.186, 0.6638], ["O", 0.6551, 0.0649, 0.8476], ["N", 0.0722, 0.1135, 0.8416], ["O", 0.3177, 0.6608, 0.5964], ["O", 0.7911, 0.6481, 0.9656], ["Nd", 0.9913, 0.7832, 0.9419], ["N", 0.6297, 0.0979, 0.9126], ["Nd", 0.0835, 0.9855, 0.881], ["O", 0.6367, 0.4048, 0.7783], ["N", 0.5837, 0.5378, 0.731], ["O", 0.5767, 0.2342, 0.6508], ["O", 0.9942, 0.9976, 0.5943], ["O", 0.6217, 0.2837, 0.9683], ["Nd", 0.5536, 0.8889, 0.8166], ["N", 0.0079, 0.0051, 0.9612], ["Nd", 0.8801, 0.5255, 0.7552], ["N", 0.1385, 0.8775, 0.6583], ["Nd", 0.628, 0.2515, 0.8747], ["O", 0.1869, 0.5421, 0.6526], ["O", 0.7191, 0.6822, 0.6546], ["O", 0.6342, 0.8276, 0.5927], ["Nd", 0.1507, 0.5626, 0.7014], ["Nd", 0.9486, 0.2195, 0.8626], ["Nd", 0.4732, 0.2916, 0.739], ["O", 0.8269, 0.1784, 0.9657], ["O", 0.8887, 0.509, 0.6488], ["Nd", 0.7434, 0.6616, 0.8763], ["N", 0.865, 0.8346, 0.9075], ["Nd", 0.7875, 0.3515, 0.9379], ["O", 0.6795, 0.853, 0.9664], ["Nd", 0.3469, 0.8043, 0.7536], ["O", 0.1762, 0.8542, 0.5935], ["O", 0.731, 0.4653, 0.901], ["N", 0.5261, 0.0358, 0.7828], ["N", 0.6966, 0.3294, 0.5946], ["Nd", 0.1851, 0.0643, 0.6237], ["Nd", 0.0964, 0.3579, 0.7654], ["Nd", 0.1998, 0.2029, 0.9398], ["O", 0.1783, 0.8343, 0.726], ["Nd", 0.6782, 0.4721, 0.6264], ["O", 0.338, 0.157, 0.9685], ["N", 0.375, 0.6861, 0.9622], ["Nd", 0.8201, 0.0182, 0.9317], ["Nd", 0.6029, 0.6057, 0.7796], ["O", 0.125, 0.085, 0.7808], ["N", 0.9953, 0.5246, 0.9615], ["O", 0.8071, 0.136, 0.5948], ["O", 0.8267, 0.6789, 0.5955], ["Nd", 0.9582, 0.3154, 0.6241], ["O", 0.576, 0.803, 0.7582], ["Nd", 0.5554, 0.115, 0.6121], ["Nd", 0.5733, 0.6509, 0.9404], ["N", 0.0798, 0.3377, 0.719], ["O", 0.8913, 0.7372, 0.7737], ["Nd", 0.6924, 0.0923, 0.7489], ["N", 0.508, 0.6632, 0.8908], ["Nd", 0.3245, 0.4802, 0.6252], ["O", 0.9144, 0.5333, 0.7083], ["O", 0.0224, 0.1641, 0.9042], ["Nd", 0.3617, 0.5365, 0.8507], ["Nd", 0.679, 0.2623, 0.8083], ["O", 0.14, 0.5857, 0.7574], ["O", 0.0038, 0.5057, 0.5941], ["Nd", 0.7593, 0.3064, 0.6838], ["Nd", 0.4563, 0.8501, 0.8855], ["O", 0.3924, 0.7661, 0.7096], ["N", 0.3766, 0.1621, 0.5963], ["O", 0.2495, 0.1275, 0.7142], ["O", 0.473, 0.4615, 0.967], ["N", 0.8579, 0.2981, 0.7733], ["N", 0.8852, 0.9062, 0.708], ["Nd", 0.917, 0.7272, 0.6826], ["Nd", 0.3305, 0.9902, 0.6936], ["O", 0.1534, 0.3328, 0.5948], ["O", 0.8456, 0.3745, 0.8498], ["O", 0.1749, 0.2515, 0.6472], ["O", 0.2043, 0.8517, 0.9661], ["Nd", 0.0479, 0.1602, 0.6889], ["Nd", 0.9354, 0.8835, 0.8144], ["O", 0.3571, 0.4482, 0.8014]]}, "definitions": "The barrier for holes is the channel's valence edge less the insulator's, and that for electrons is the insulator's conduction edge less the channel's. By our own rule, the glass's valence edge passes over one filled level for every 20 anions, which in oxides usually puts it 0.2 to 0.7 eV under the highest, and with nitrogen can put it further. Its conduction edge passes over up to as many empty levels that are spread over fewer than ten atoms.", "run_times": ["r²SCAN and HSE06 on the channel's crystal in our DFT code (8 atoms): 8 s on 16 vCPUs (Intel Xeon).", "melt, quench and vibrations of the glass with PET-MAD, 6 runs (92 atoms): 1,351 to 1,465 s each on 4 vCPUs (AMD EPYC).", "r²SCAN relaxation of the glass in our DFT code, 6 runs (92 atoms): 174 to 1,582 s each on 16 vCPUs (AMD EPYC, Intel Xeon).", "levels of the glass in our DFT code, once with HSE06 and twice with dielectric-dependent PBE0, 6 runs (92 atoms): 245 to 805 s each on 16 vCPUs (AMD EPYC, Intel Xeon).", "melt and quench of the insulator on the channel with PET-MAD, 10 runs (266 atoms): 757 to 1,638 s each on 16 vCPUs (AMD EPYC, Intel Xeon).", "r²SCAN relaxation of the stack in our DFT code, 10 runs (362 atoms): 244 to 1,199 s each on 16 vCPUs (AMD EPYC, Intel Xeon)."]}